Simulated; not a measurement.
{"formula": "AgCu2PS4", "space_group": "I-42m", "property": "point defect", "of": {"defect": "Ag on Cu's site"}, "method": {"name": "r²SCAN supercell at one k-point, searched from several starting structures in PBEsol, corrected for its size, and set against HSE06's band edges", "program": "VASP 6.6.1, with our DFT code for the band edges and the permittivity, and pydefect 0.10.1 for the correction"}, "notes": ["Charges from +2 to −2 were calculated, in a supercell of 48 atoms whose images lie 10.0 Å apart. There, at one mean-value k-point, away from Γ, VASP relaxed 16 defect structures with PBEsol, and then, with r²SCAN, the best at each charge that the defect held. A relaxation stops, often at its first step in the second functional, once it is predicted to gain under 4 meV more in the first or 8 meV in the second, and that gain is counted. One that runs out of steps may have up to 50 meV left. The size correction (after Kumagai and Oba) uses a static permittivity of 9.8 to 10.0 by axis.", "The remaining notes are on the crystal's structure and ground state.", "r²SCAN puts Cu's and Ag's filled d levels too high, so such a compound's gap is typically 0.6 to 1.1 eV too narrow, and can close."], "caution": "Some of these results are doubtful; see the notes after them.", "values": {"host_band_gap_eV": 2.53, "stable_charges": [0], "transition_levels": [], "formation_energy_with_fermi_level_at_valence_band_top_eV": {"0": 0.17, "-1": 3.04, "-2": 5.34}, "formation_energy_with_fermi_level_in_mid_gap_eV": 0.17, "growth_for_these_energies": {"favours_the_defect": "most", "chemical_potentials_from_elements_at_0_K_eV": {"Ag": -0.29, "Cu": -0.57}, "in_equilibrium_with": ["solid Ag₃PS₄ from the Materials Project", "solid Cu₃PS₄ from the Materials Project"]}}, "structure": {"cell": {"a": 5.503, "c": 9.73}, "sites": [["Ag", "2a", 0, 0, 0], ["Cu", "4d", 0, 0.5, 0.25], ["P", "2b", 0, 0, 0.5], ["S", "8i", 0.2139, 0.2139, 0.3722]], "relaxed_in": "r²SCAN", "starting_structure": "a calculated one from the Alexandria database"}, "ground_state": {"method": "r²SCAN", "program": "our DFT code", "energy_above_hull_meV_per_atom": 0, "magnetic_order": "none"}, "notes_on_the_results": {"notes": ["Aligned by the mean electrostatic potential, HSE06's valence-band top lies 0.70 eV below r²SCAN's, and its conduction-band bottom 0.19 eV above r²SCAN's, whose gap is 1.64 eV with the supercell's settings. Unless it is said below, a deep level stays put while those edges move, so its depth changes by that edge's shift.", "The defect is neutral at every Fermi level, with no level in the gap. No negative state was found to be stable in the gap (though the crossing (0/−2) lies only 0.05 eV inside the conduction band).", "At a charge of 0, it has 4 S at 2.50 Å, where Cu had 4 S at 2.30 Å.", "At a charge of −2 it or the atoms near it can rearrange, but the best such structure that was found misses being stable by 0.11 eV where it comes nearest: it has 4 S at 2.51 to 2.55 Å, where Cu had 4 S at 2.30 Å.", "At a charge of −2 at least one starting structure didn't settle, or rearranged the whole cell, and is left out. Where Ag has a partly filled d or f shell, its levels are less sure, since r²SCAN misplaces such a shell.", "At a charge of −1, where it isn't stable, the last carriers may be the band's own, which only so small a cell holds near the defect. An electron that might trap itself beside it wasn't sought. Only the nearest neighbours are listed, so longer bonds may be left out. HSE06 often makes so wide a gap too narrow, by a few tenths of an eV or, in the widest, by over 2 eV, so levels may lie further from one edge or both than is given, and one just inside the true gap may be missed. The edges' error also passes into the formation energies of charged states, and of those with a shallow or localised carrier.", "Another form of this crystal is 2 meV per atom lower, so this one may be unstable to a distortion that this supercell can't hold."], "on_the_method": {"known_error": "This sort of defect wasn't checked systematically, but donors' levels deeper than 0.1 eV were 0.4 eV from measured ones on average, and anion vacancies' 0.6 eV; formation energies were 0.5 eV off for Schottky and Frenkel pairs, nearly all in halides, and a like calculation of neutral oxygen vacancies was 0.8 eV off."}}, "run_times": {"this_property": ["Our DFT code, r²SCAN single point (8 atoms, 75 k-points): 4 s on 4 vCPUs (AMD EPYC).", "Our DFT code, HSE06 single point with band energies (8 atoms, 75 k-points, bands at 3 k-points): 39 s on 16 vCPUs (AMD EPYC).", "Our DFT code, r²SCAN single point with band energies (8 atoms, 147 k-points, bands at 4 k-points): 10 s on 4 vCPUs (AMD EPYC).", "Our DFT code, r²SCAN DFPT Γ-point phonons, permittivity and Born charges with their ground state (8 atoms, 5×5×5 k-mesh, further k-points of its own for the field's response): 34 s on 16 vCPUs (AMD EPYC).", "pydefect, finite-size charge corrections, 15 runs: 1 to 3 s each on 4 vCPUs (AMD EPYC), summing to 31 s.", "Its runs, timed or not, include those on the perfect crystal, and any on an element, but not those behind its hull of competing phases."]}}